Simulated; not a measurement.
{"reaction": "GeF3Cl → GeF2Cl + F", "what": "Loss of F from chlorotrifluorogermane as a radical, in the gas", "about": "Each species is calculated as one uncharged molecule in vacuum, in its lowest form found, whatever its form in a real solid, liquid or vapour. Molecules are chosen to fill series, and some have never been made.", "series": ["Loss of F from MF3Cl as a radical, in the gas", "Loss of X from GeClX3 as a radical, in the gas", "Loss of F from GeF3Z as a radical, in the gas", "Loss of F from GeFₙCl₄₋ₙ as a radical, in the gas"], "method": {"program": "The DFT code, in Gaussian basis sets, with all electrons and scalar relativity (X2C).", "structures": "Shapes, conformers and spins were searched with the learned potential OrbMol-v2. The lowest few of each spin were then relaxed in PBE0-D3(BJ), which also gave the harmonic vibrations. That used x2c-TZVPPall on C and H, and the energies' basis on other atoms.", "energies": "Single points on those structures, each with a search for lower electronic states, in x2c-TZVPPall (quadruple zeta from K on) with added diffuse functions, and with no counterpoise correction. Open shells are unrestricted, and so is a singlet where that lowers it. Each species has the spin that is lowest in ωB97M-V, which is the main method. ωB97M(2) is a double hybrid.", "CCSD(T)": "On restricted Hartree–Fock orbitals, in x2c-TZVPPall, plus MP2's change on going to x2c-QZVPPall with added diffuse functions. Hf to Hg instead have cc-pwCVTZ-PP and cc-pwCVQZ-PP, with core potentials. The valence is correlated, with any shells just under it, and the rest is frozen. It isn't extrapolated to a complete basis.", "thermal_terms": "An ideal gas at 1 bar, of rigid rotors with PBE0-D3(BJ)'s unscaled harmonic vibrations. The entropy of modes under about 100 cm⁻¹ is damped by Grimme's formula. Only one conformer counts, so entropies and free energies of floppy molecules are rough. All the methods share these terms, and the spin–orbit shift.", "charges_and_bond_orders": "Intrinsic charges and spin populations come from the DFT code's own form of intrinsic atomic orbitals, and bond orders are Wiberg–Mayer indices in similar orbitals.", "spin_orbit_coupling": "Only degenerate radicals' first-order lowering is counted, from their PBE0 orbitals, or for a free atom from the DFT code's built-in PBE atom."}, "check_against_measurements": "On 36 measured main-group bond enthalpies (nearly all to H, halogens or alkyls, and none of them to Ga or In), ωB97M-V is off by a mean of 10 kJ/mol (3.1%), and passes the marks that were set beforehand. Its changes between like molecules are 18% off, and 40 of the 40 clear ones have the right sign. The other methods' mean errors are PBE0-D3(BJ) 4.7% on 39, r²SCAN-D4 5.4% on 39, ωB97M(2) 3.3%, CCSD(T) 3.3% on 38. Cases that the two ωB97M functionals were probably fitted to don't count for those.", "check_of_the_search": "Of 139 random reactions that were searched again, with 2.5 times the effort and other random starts, 0 of 263 species and 2 of 32 saddles came out over 4 kJ/mol lower. The largest fall in a barrier was 41 kJ/mol (13%). The reaction enthalpies moved by a mean of 0.1 kJ/mol (0.04%). That leaves out 1 whose repeat hadn't ended.", "products_less_reactants": {"enthalpy_at_298_K_kJ_per_mol": {"ωB97M-V": 504.7, "PBE0-D3(BJ)": 493.5, "r²SCAN-D4": 500.9, "ωB97M(2)": 513.8, "CCSD(T)": 520.4}, "agreement": "The 5 values agree on its sign. They span 27 kJ/mol, or 5% of ωB97M-V's.", "its_parts_kJ_per_mol": {"ωB97M-V electronic energy": 511.1, "spin–orbit shift": -1.7, "PBE0-D3(BJ) zero-point energy": -8.6, "heating to 298 K": 3.9}, "PBE0-D3(BJ)_entropy_at_298_K_J_per_mol_K": 154, "ωB97M-V_Gibbs_energy_at_1_bar_kJ_per_mol": {"298 K": 459, "500 K": 427, "700 K": 396}, "D3(BJ)_dispersion's_part_of_PBE0's_value_kJ_per_mol": 1.7}, "the_broken_bond_in_PBE0-D3(BJ)": {"ligand": "F", "distances_Å": {"Ge–F": 1.693}, "bond_order": 0.7, "relaxed_force_constant_N_per_m": 518, "ligand's_intrinsic_charge_e": -0.52, "ligand's_Bader_charge_e": -0.69, "electronic_energy_to_part_the_unrelaxed_fragments_kJ_per_mol": 507, "their_relaxation_afterwards_kJ_per_mol": {"the rest": -8, "the ligand": 0}}, "ceilings_on_the_rate": {"method": "A rough ceiling, as no path was searched: the equilibrium constant, times the rate at which the two products would rejoin if every collision of hard spheres 5 Å across did so, and at most kT/h. A barrier to rejoining, a change of spin or the need to line up makes the real rate lower, perhaps by powers of ten. It's the forward rate alone, in the high-pressure limit, so a small molecule at a reactor's pressure can be far slower, and a surface far faster. The rates aren't checked against measurements, and an error of 10 kJ/mol changes one 8-fold at 300 °C. The methods share their entropies, whose error can be tenfold too, and isn't in the spread.", "200 °C": {"log10_of_the_rate_per_s": {"ωB97M-V": -37.7, "PBE0-D3(BJ)": -36.4, "r²SCAN-D4": -37.3, "ωB97M(2)": -38.7, "CCSD(T)": -39.4}, "spread_across_methods_in_powers_of_ten": 3.0, "in_ωB97M-V": {"set_by": "the products' parting", "ΔH_kJ_per_mol": 505, "log10_of_the_prefactor_of_exp(−ΔH/RT)_per_s": 18.1}}, "300 °C": {"log10_of_the_rate_per_s": {"ωB97M-V": -28.0, "PBE0-D3(BJ)": -27.0, "r²SCAN-D4": -27.6, "ωB97M(2)": -28.8, "CCSD(T)": -29.4}, "spread_across_methods_in_powers_of_ten": 2.5, "in_ωB97M-V": {"set_by": "the products' parting", "ΔH_kJ_per_mol": 506, "log10_of_the_prefactor_of_exp(−ΔH/RT)_per_s": 18.1}}, "400 °C": {"log10_of_the_rate_per_s": {"ωB97M-V": -21.2, "PBE0-D3(BJ)": -20.3, "r²SCAN-D4": -20.9, "ωB97M(2)": -21.9, "CCSD(T)": -22.4}, "spread_across_methods_in_powers_of_ten": 2.1, "in_ωB97M-V": {"set_by": "the products' parting", "ΔH_kJ_per_mol": 506, "log10_of_the_prefactor_of_exp(−ΔH/RT)_per_s": 18.1}}}, "species": [{"species": "GeF3Cl", "name": "chlorotrifluorogermane", "formula": "ClF3Ge", "spin": "singlet", "starts_relaxed": {"by the learned potential": 16, "by DFT, until clearly higher": 3}, "in_PBE0-D3(BJ)": {"bonds_to_the_centre": [{"ligand": "F", "count": 3, "distances_Å": {"Ge–F": 1.693}, "bond_order": 0.7, "relaxed_force_constant_N_per_m": 518, "ligand's_intrinsic_charge_e": -0.52}, {"ligand": "Cl", "count": 1, "distances_Å": {"Ge–Cl": 2.082}, "bond_order": 0.98, "relaxed_force_constant_N_per_m": 318, "ligand's_intrinsic_charge_e": -0.24}], "angles_degrees": {"Cl–Ge–F": [111], "F–Ge–F": [108]}, "centre's_charge_e": {"intrinsic": 1.79, "Bader": 2.54}, "dipole_moment_D": 1.3, "highest_filled_level_eV": -10.68, "orbital_gap_eV": 8.58, "zero_point_energy_kJ_per_mol": 23.0, "entropy_at_298_K_J_per_mol_K": 326, "strongest_harmonic_infrared_bands_[cm⁻¹,km/mol]": [[241, 43], [263, 47], [471, 55], [740, 74], [776, 201]], "atoms_Å": "Ge 0.000 0.000 0.000; F 0.179 1.201 1.179; F -0.532 -1.405 0.780; F -1.229 0.497 -1.052; Cl 1.783 -0.331 -1.022"}}, {"species": "GeF2Cl", "name": "chlorodifluorogermanium", "formula": "ClF2Ge", "spin": "doublet", "⟨S²⟩_in_ωB97M-V": 0.754, "starts_relaxed": {"by the learned potential": 16, "by DFT, until clearly higher": 3}, "in_PBE0-D3(BJ)": {"bonds_to_the_centre": [{"ligand": "F", "count": 2, "distances_Å": {"Ge–F": 1.722}, "bond_order": 0.73, "relaxed_force_constant_N_per_m": 435, "ligand's_intrinsic_charge_e": -0.52}, {"ligand": "Cl", "count": 1, "distances_Å": {"Ge–Cl": 2.14}, "bond_order": 1.0, "relaxed_force_constant_N_per_m": 235, "ligand's_intrinsic_charge_e": -0.25}], "angles_degrees": {"Cl–Ge–F": [109], "F–Ge–F": [104]}, "centre's_charge_e": {"intrinsic": 1.28, "Bader": 1.86}, "centre's_intrinsic_spin_population": 0.66, "dipole_moment_D": 1.89, "highest_filled_level_eV": -8.31, "orbital_gap_eV": 3.41, "zero_point_energy_kJ_per_mol": 14.4, "entropy_at_298_K_J_per_mol_K": 322, "strongest_harmonic_infrared_bands_[cm⁻¹,km/mol]": [[196, 12], [236, 17], [412, 56], [696, 88], [707, 109]], "atoms_Å": "Ge 0.000 0.000 0.000; F 1.316 -0.859 -0.703; F 0.567 1.620 0.133; Cl -0.341 -0.766 1.969"}}, {"species": "F", "name": "fluorine atom", "formula": "F", "smiles": "[F]", "spin": "doublet", "⟨S²⟩_in_ωB97M-V": 0.752}], "run_times": ["search over shapes, conformers and spins, with the learned potential OrbMol-v2, 2 runs (4 to 5 atoms): 13 to 15 s each on 4 vCPUs (AMD EPYC).", "PBE0-D3(BJ) relaxations and vibrations, in the DFT code, 3 runs (1 to 5 atoms): 4 to 152 s each on 4 vCPUs (AMD EPYC).", "single points in four functionals, with PBE0's charges and bond orders, in the DFT code, 3 runs (1 to 5 atoms): 3 to 69 s each on 4 vCPUs (AMD EPYC).", "CCSD(T) in a triple-zeta basis, and MP2 in a quadruple-zeta one, in the DFT code, 2 runs (4 to 5 atoms): 41 to 53 s each on 8 vCPUs (AMD EPYC, Intel Xeon).", "CCSD(T) in a triple-zeta basis, and MP2 in a quadruple-zeta one, in the DFT code (1 atoms): 4 s on 4 vCPUs (AMD EPYC).", "PBE0-D3(BJ) single points of the two unrelaxed fragments, in the DFT code (4 atoms): 6 s on 4 vCPUs (AMD EPYC)."]}